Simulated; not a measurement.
{"formula": "MoFeSn", "space_group": "F-43m", "property": "Mössbauer parameters", "of": {"nucleus": "119Sn"}, "method": {"name": "r²SCAN", "program": "dft", "known_error": "In our tests its isomer shifts missed 27 measured ones by 0.12 mm/s on average, and its splittings were typically a quarter off, and too large for tin(II)."}, "notes": ["The parameters are for atoms at rest. Velocities are for the γ ray of 23.87 keV.", "The isomer shift is against CaSnO₃ or SnO₂, from the density at the nucleus by a straight line that is fitted to the measured shifts of 27 sites. How well it ranks similar crystals hasn't been tested.", "The values leave out spin–orbit coupling.", "The remaining notes are on the crystal's structure and ground state.", "r²SCAN puts the magnetic metals Cr, Fe and Co too low in energy beside many of their compounds, so one that has been made can seem unstable, most of all where that element is among its competing phases.", "In an intermetallic compound, boride, carbide or silicide of a transition metal, the gap in r²SCAN can be too wide as well as too narrow."], "structure": {"cell": {"a": 5.844}, "sites": [["Mo", "4a", 0, 0, 0], ["Fe", "4c", 0.25, 0.25, 0.25], ["Sn", "4b", 0.5, 0.5, 0.5]], "relaxed_in": "r²SCAN", "starting_structure": "a calculated one from the Open Quantum Materials Database"}, "values": {"sites": {"Sn": {"isomer_shift_mm_per_s": 1.43, "quadrupole_splitting_mm_per_s": 0}}}, "ground_state": {"method": "r²SCAN", "program": "dft", "energy_above_hull_meV_per_atom": 228, "magnetic_order": "none"}, "notes_on_the_results": {"notes": ["By Löwdin's projections, Sn's valence shell holds 1.30 s and 3.02 p electrons. These counts move charge from anions to cations, so they compare only between sites with like neighbours, and to about 0.03 electron. In a few test crystals an s electron was worth about +3.6 mm/s of shift, and a p electron −0.4."]}, "run_times": {"this_property": ["r²SCAN single point with electric field gradients (3 atoms, 9×9×9 k-mesh): 4 s on 4 vCPUs (AMD EPYC).", "r²SCAN single point (3 atoms, 9×9×9 k-mesh): 3 s on 4 vCPUs (AMD EPYC).", "Together these used 28 vCPU-seconds."]}}